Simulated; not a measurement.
{"title": "PH₃(g) → PH₂* + H*, at an adatom and the nearest rest atom (bare Al and bare Al) on AlN(0001)-2×2 with Al adatoms", "sort": "dissociative adsorption", "process": "epitaxy on AlN from the vapour, or its doping, pretreatment or contamination", "equation": "PH₃(g) → PH₂* + H*", "surface": "AlN(0001)-2×2 with Al adatoms: the face that ends in Al, with one adatom over a second-layer atom (the T4 site) and one rest atom in each 2×2 unit. It is clean. The site is an adatom and the nearest rest atom (Al and Al), which are bare. In the equation, * marks a group on the surface.", "molecules": ["phosphine"], "series": [{"series": "dissociative adsorption, as the reaction changes (crystal: AlN; face: (0001)-2×2 with metal adatoms; cover of the other sites: none; at an adatom and the nearest rest atom (bare Al and bare Al))", "what_changes": "the reaction", "here": "PH₃(g) → PH₂* + H*"}, {"series": "dissociative adsorption, as the crystal changes (reaction: PH₃(g) → PH₂* + H*; face: (0001)-2×2 with metal adatoms; cover of the other sites: none; site: an adatom and the nearest rest atom)", "what_changes": "the crystal", "here": "AlN, at an adatom and the nearest rest atom (bare Al and bare Al)"}, {"series": "dissociative adsorption, as the face changes (reaction: PH₃(g) → PH₂* + H*; crystal: AlN; cover of the other sites: none)", "what_changes": "the face", "here": "(0001)-2×2 with metal adatoms, at an adatom and the nearest rest atom (bare Al and bare Al)"}], "method": {"slab": "The slab has 8 atomic layers, and was built at the bulk's r²SCAN+rVV10 lattice constants. Its lowest two layers are held, as is the underside's ending of H on three dangling bonds in four and BF₃ on the fourth. The top's reconstruction and cover were chosen, and weren't tested against others. For this record DFT relaxed all but the 45 held atoms of the slab's 120 (Al₅₁B₃N₄₈H₉F₉), in a periodic cell of 10.75 by 10.75 Å at 120° (1.00 nm²) that is 27.5 Å high. Any DFT that went into making the slab beforehand, as for its lattice constants, was done in our DFT code, another plane-wave PAW code.", "dft": "Plane-wave PAW DFT in VASP 6.6.1, with a cutoff of 500 eV, a 2×2 mesh of k-points shifted from Γ by 0.5 and 0.5 of a step, Gaussian smearing of 0.02 eV and a dipole correction. Each gas is one molecule in a box, at the same cutoff. The PAW datasets are VASP's Al, B_GW, F_GW_new, H_GW, N_GW_new and P_h, whose projectors are applied in real space on slabs. Structures were converged on r²SCAN+rVV10's own forces, to 0.03 eV/Å unless a doubt says otherwise, by our optimiser, in which a learned potential only chooses the next point. Each energy is then a single point from a fresh start, with its total moment held at a whole number. Where a closed shell on a slab had orbitals that polarise easily, or a narrow gap, a start with opposed moments was tried too, and a triplet if that won, if the gap was narrow or, in r²SCAN+rVV10, if one atom had filled and empty levels close together. A molecule with a small gap was tried at other total moments. Other methods began from r²SCAN+rVV10's moments, and on a slab kept an open shell's total. The lowest state is given, and that search can miss a lower one. The values in HSE06-D3(BJ), rev-vdW-DF2 and RPBE are such single points on r²SCAN+rVV10's structures, and not those methods' own minima or saddles. RPBE has no dispersion term, so can put a state that dispersion binds, as it does a large adsorbed molecule, far too high. Short launches in RPBE start each run, seed its spins, and print the charges of r²SCAN+rVV10's orbitals, which they then hold still. Their energies and forces, of which VASP can warn, aren't used.", "search": "Paths were searched with the potential PET-MAD (PET-MAD-S 1.6, learned from r²SCAN without spin), with D3(BJ) added. From 2 choices of reacting atoms it relaxed 110 poses with the bonds half made, tried to climb from 16 of them to saddles, and drove the bonds from 10 other starts, and found 24 paths, repeats included. The choices were of these sorts: PH₂ goes to the Al adatom and H to the Al rest atom; PH₂ goes to the Al rest atom and H to the Al adatom. 3 of the lowest paths were then tried in DFT. The record gives one that runs downhill from the gas if there is one, and otherwise the lowest, preferring those without side reactions. Each saddle has a negative curvature in DFT, and was followed down on both sides. A lower path, or another reaction altogether, may exist. Any barrier between the gas and the path's start wasn't searched for in DFT.", "zero_point_terms": "They are harmonic, from the vibrations of 12 atoms at and around the reacting bonds, with all the others held. Each is for r²SCAN+rVV10's own states, and needn't suit a method whose value is between others. DFT's are from central differences of 0.03 Å, which soften the turning of an X–H, so that a free H₂'s or HF's reads up to about 200i cm⁻¹. "}, "known_errors": ["This sort of step missed our check against measurements. Against 3 measured activation energies of hydrides' and HCl's sticking on Si(001) and Ge(001), with zero-point terms added and the lowest of our mechanisms for each, r²SCAN+rVV10 was off by 0.33 eV on average (98% of their mean size), and too low in each. On the same structures the error was 0.26 eV (77%) in HSE06-D3(BJ), 0.21 eV (62%) in rev-vdW-DF2, 0.19 eV (57%) in RPBE. An apparent activation energy of sticking is only a rough measure of the saddle's energy from the gas. These checks, and any counts of repeated searches, are from calculations in our DFT code, another code. On our DFT code's structures for 81 cases, VASP's barriers and energies differed from that code's by a mean 0.016 eV in r²SCAN+rVV10 (1.4% of their mean size), by 0.009 eV or less in HSE06-D3(BJ) and RPBE (under 1%), and by 0.031 eV in rev-vdW-DF2 (3%). In the 38 quickest of 64 cases that were repeated whole, r²SCAN+rVV10's values differed by a median 0.013 eV (1%). But three of those searches ended with another path or site, and had values up to fourfold, or 1.5 eV, apart.", "In 94 random steps of this kind, a second search with two to four times the tries found a path more than 0.1 eV lower, or one with no barrier, in 6, where barriers averaged 1.0 eV. Six slower ones hadn't ended, and neither search can find a mechanism that wasn't among its routes.", "In our DFT code, a finer k-mesh moved barriers and reaction energies by under 0.01 eV on average (under 1%), and by 0.17 eV at most.", "Energies are electronic ones, extrapolated to no smearing, with no zero-point, thermal or entropy terms and no spin–orbit coupling. They hold for this slab and coverage, and the slab's size wasn't varied for this case."], "doubts": ["Some of these results are doubtful; see the notes after them."], "reacting_bonds": {"site_and_mechanism": "PH₂ goes to the Al rest atom and H to the Al adatom", "bonds_to_form": ["P121–Al3", "H122–Al119"], "bonds_to_break": ["P121–H122"]}, "outcome": "One saddle was found on the path.", "values": [{"quantity": "barrier", "definition": "The energy of the saddle less that of the path's start.", "eV": {"r²SCAN+rVV10": 0.67, "HSE06-D3(BJ)": 0.73, "rev-vdW-DF2": 0.61, "RPBE": 0.64}, "agreement": "The slab's 3 methods with dispersion span 0.12 eV, or 18% of r²SCAN+rVV10's value.", "zero_point_term_to_add_eV": {"r²SCAN+rVV10": -0.13}}, {"quantity": "saddle's energy from the gas", "definition": "The energy of the saddle less that of the reactants apart. It's negative where the saddle lies below the gas's level.", "eV": {"r²SCAN+rVV10": -0.73, "HSE06-D3(BJ)": -0.91, "rev-vdW-DF2": -0.68, "RPBE": -0.07}, "agreement": "The slab's 3 methods with dispersion agree on the sign, and span 0.23 eV, or 32% of r²SCAN+rVV10's value. RPBE, without dispersion, has the same sign as r²SCAN+rVV10.", "zero_point_term_to_add_eV": {"r²SCAN+rVV10": -0.03}}, {"quantity": "reverse barrier, with further reactions", "definition": "The energy of the saddle less that of the path's end. It isn't that of the equation as written, since other bonds have changed too (in the path's end, Al119–P121 formed).", "eV": {"r²SCAN+rVV10": 1.38, "HSE06-D3(BJ)": 1.4, "rev-vdW-DF2": 1.32, "RPBE": 1.34}, "agreement": "The slab's 3 methods with dispersion span 0.08 eV, or 6% of r²SCAN+rVV10's value.", "zero_point_term_to_add_eV": {"r²SCAN+rVV10": -0.09}}, {"quantity": "adsorption energy", "definition": "The energy of the path's start less that of the reactants apart. It's negative where the gas binds, before it reacts. Only places near the reacting sites were searched.", "eV": {"r²SCAN+rVV10": -1.4, "HSE06-D3(BJ)": -1.64, "rev-vdW-DF2": -1.29, "RPBE": -0.7}, "agreement": "The slab's 3 methods with dispersion agree on the sign, and span 0.35 eV, or 25% of r²SCAN+rVV10's value. RPBE, without dispersion, has the same sign as r²SCAN+rVV10.", "zero_point_term_to_add_eV": {"r²SCAN+rVV10": 0.11}}, {"quantity": "reaction energy, with further reactions", "definition": "The energy of the path's end less that of the reactants apart. It's negative where the step releases energy. The product is the minimum in which this path ends, and may not be the lowest. It isn't that of the equation as written, since other bonds have changed too (in the path's end, Al119–P121 formed).", "eV": {"r²SCAN+rVV10": -2.12, "HSE06-D3(BJ)": -2.31, "rev-vdW-DF2": -2.01, "RPBE": -1.41}, "agreement": "The slab's 3 methods with dispersion agree on the sign, and span 0.30 eV, or 14% of r²SCAN+rVV10's value. RPBE, without dispersion, has the same sign as r²SCAN+rVV10.", "zero_point_term_to_add_eV": {"r²SCAN+rVV10": 0.06}}], "rate_constants": {"about": "log₁₀ of rates in s⁻¹ over one saddle at one site, by harmonic transition-state theory. Each takes its method's energies, and r²SCAN+rVV10's quantum vibrations of the atoms that the zero-point terms cover, with those under 50 cm⁻¹ raised to that. The spread is that of the methods with dispersion. It isn't the whole error, since tunnelling, other paths, anharmonic motion and the other atoms' entropy are left out. None is given where a barrier is too low for the theory, or from a molecule that the method binds by under 3kT. They haven't been checked against measurements, and aren't rates of growth or etching.", "tables": [{"of": "From the gas over the saddle. It's for a free site and an ideal gas at 1 Torr, and holds while adsorbed molecules mostly desorb again. None is given where they would mostly fill the site.", "rates": [{"celsius": 1350, "log10_per_second": {"r²SCAN+rVV10": 4.6, "HSE06-D3(BJ)": null, "rev-vdW-DF2": 4.4, "RPBE": 2.5}}, {"celsius": 1600, "log10_per_second": {"r²SCAN+rVV10": 4.4, "HSE06-D3(BJ)": null, "rev-vdW-DF2": 4.3, "RPBE": 2.6}}]}, {"of": "From the path's start over the saddle. The molecule can desorb instead, so this doesn't rank gases by how readily they react.", "rates": [{"celsius": 1100, "log10_per_second": {"r²SCAN+rVV10": 11.1, "HSE06-D3(BJ)": 10.8, "rev-vdW-DF2": 11.3, "RPBE": 11.2}, "spread_in_decades": 0.5}, {"celsius": 1350, "log10_per_second": {"r²SCAN+rVV10": 11.4, "HSE06-D3(BJ)": 11.2, "rev-vdW-DF2": 11.6, "RPBE": 11.5}, "spread_in_decades": 0.4}, {"celsius": 1600, "log10_per_second": {"r²SCAN+rVV10": 11.7, "HSE06-D3(BJ)": 11.5, "rev-vdW-DF2": 11.8, "RPBE": 11.8}, "spread_in_decades": 0.3}]}]}, "notes": ["HSE06-D3(BJ)'s exact exchange is on VASP's coarser grid (PRECFOCK = Fast). "], "states": {"about": "All of these are r²SCAN+rVV10's, unless a key names another method. An atom's number is its place in the cell, and a bonded neighbour is any atom within about 1.3 times the sum of the covalent radii, which at a saddle can be a mere contact. Energies count from the surface before the step, with any arriving gas far away. An imaginary wavenumber is from DFT's curvature along a direction that the optimiser's model gave, so its size is roughly a lower limit. Stiff vibrations are the harmonic ones above 1300 cm⁻¹, of the atoms around the reacting bonds alone. A slab's gap and edges are those of the whole thin slab at its k-points, surface states and underside included, so they aren't the material's own. Those points omit Γ, so they can overstate even the slab's gap, and serve only to compare states. Where a molecule has no bound empty level, its LUMO is a state of its box. The dipole is the whole cell's, and is positive where its positive end is on top. Bader's charges are from VASP's smooth valence density, in basins that critic2 found, and in tests lay up to 0.23 e from those of our DFT code (about 6% of Si's, and 10% of H's). Bader's charges are left out where their basins were doubtful, and on a slab with covalent bonds between like atoms, where their signs can mislead. Hirshfeld's are on another scale, and are usually several times smaller. ", "in_order": [{"state": "the surface before the step", "is": "a minimum", "bonded_neighbours_Å": {"Al3": "N17 1.86, N13 1.86, N15 1.86", "Al119": "Al6 2.53, Al4 2.53, Al1 2.53"}, "hirshfeld_charges_e": {"Al3": 0.49, "Al119": -0.02}, "gap_eV": {"r²SCAN+rVV10": 1.51, "HSE06-D3(BJ)": 1.88}, "band_edges_from_the_vacuum_eV": {"r²SCAN+rVV10": {"highest_filled": -4.51, "lowest_empty": -3.0}, "HSE06-D3(BJ)": {"highest_filled": -4.66, "lowest_empty": -2.78}}, "dipole_e_Å": 0.69}, {"state": "the arriving gas", "is": "a molecule of PH₃", "lengths_Å": {"P121–H122": 1.42}, "stiff_vibrations_per_cm": [2391, 2400, 2401], "bonded_neighbours_Å": {"P121": "H122 1.42, H124 1.42, H123 1.42", "H122": "P121 1.42"}, "bader_charges_e": {"P121": 1.35, "H122": -0.45}, "hirshfeld_charges_e": {"P121": 0.04, "H122": -0.01}, "homo_lumo_gap_eV": {"r²SCAN+rVV10": 6.75, "HSE06-D3(BJ)": 6.92}}, {"state": "the path's start", "is": "a minimum", "energy_eV": -1.4, "lengths_Å": {"P121–Al3": 2.44, "H122–Al119": 3.43, "P121–H122": 1.41}, "stiff_vibrations_per_cm": [2414, 2429, 2430], "bonded_neighbours_Å": {"Al3": "N13 1.89, N17 1.89, N15 1.89, P121 2.44", "Al119": "Al4 2.51, Al6 2.54, Al1 2.54", "P121": "H123 1.41, H124 1.41, H122 1.41, Al3 2.44", "H122": "P121 1.41"}, "hirshfeld_charges_e": {"Al3": 0.36, "Al119": -0.04, "P121": 0.15, "H122": 0.0}, "gap_eV": {"r²SCAN+rVV10": 1.45, "HSE06-D3(BJ)": 1.85}, "dipole_e_Å": 0.93}, {"state": "the saddle", "is": "a saddle", "energy_eV": -0.73, "lengths_Å": {"P121–Al3": 2.39, "H122–Al119": 2.09, "P121–H122": 1.66}, "angles_deg": {"H122–P121–Al3": 90, "P121–H122–Al119": 128}, "imaginary_wavenumber_per_cm": 869, "stiff_vibrations_per_cm": [2304, 2406], "bonded_neighbours_Å": {"Al3": "N15 1.90, N13 1.91, N17 1.92, P121 2.39", "Al119": "Al4 2.51, Al1 2.54, Al6 2.60", "P121": "H123 1.41, H124 1.42, H122 1.66, Al3 2.39", "H122": "P121 1.66"}, "hirshfeld_charges_e": {"Al3": 0.35, "Al119": 0.03, "P121": 0.03, "H122": -0.05}, "gap_eV": {"r²SCAN+rVV10": 1.29, "HSE06-D3(BJ)": 1.67}, "dipole_e_Å": 0.8}, {"state": "the path's end", "is": "a minimum", "energy_eV": -2.12, "lengths_Å": {"P121–Al3": 2.52, "H122–Al119": 1.76, "P121–H122": 2.76}, "stiff_vibrations_per_cm": [1744, 2265, 2421], "bonded_neighbours_Å": {"Al3": "N13 1.92, N17 1.92, N15 1.93, P121 2.52", "Al119": "H122 1.76, P121 2.47, Al1 2.54, Al4 2.82", "P121": "H123 1.41, H124 1.43, Al119 2.47, Al3 2.52", "H122": "Al6 1.65, Al119 1.76"}, "hirshfeld_charges_e": {"Al3": 0.38, "Al119": 0.07, "P121": 0.0, "H122": -0.13}, "gap_eV": {"r²SCAN+rVV10": 1.2, "HSE06-D3(BJ)": 1.6}, "dipole_e_Å": 0.7, "other_bonds_since_the_reactants": "Al6–H122 and Al119–P121 formed"}]}, "structures": {"about": "Positions in Å of the reacting groups and the atoms that hold them, with the vacuum along +z. The slab is periodic in its plane, so two bonded atoms may be printed a cell apart. The minima and saddles are r²SCAN+rVV10's.", "the path's start": "Al1 3.60 0.03 16.15; Al3 0.90 1.55 16.09; Al4 6.26 1.55 16.14; Al6 3.60 3.08 16.14; N13 1.80 -0.01 15.51; N15 -0.90 1.55 15.51; N17 1.80 3.11 15.51; Al119 4.53 1.56 17.95; P121 0.90 1.55 18.54; H122 1.51 2.65 19.16; H123 1.54 0.47 19.17; H124 -0.36 1.53 19.17", "the saddle": "Al1 3.58 0.01 16.13; Al3 0.88 1.54 16.15; Al4 6.26 1.57 16.11; Al6 3.60 3.08 16.11; N13 1.79 -0.01 15.51; N15 -0.91 1.55 15.52; N17 1.80 3.11 15.51; Al119 4.55 1.51 17.95; P121 1.23 1.80 18.50; H122 2.72 2.49 18.22; H123 1.71 0.59 19.04; H124 0.04 1.96 19.27", "the path's end": "Al1 3.58 0.04 16.11; Al3 0.92 1.54 16.23; Al4 6.20 1.55 16.17; Al6 3.59 3.07 15.95; N13 1.78 -0.01 15.49; N15 -0.89 1.55 15.56; N17 1.79 3.10 15.50; Al119 4.21 1.39 18.17; P121 1.78 1.44 18.60; H122 3.82 3.01 17.58; H123 1.50 0.11 18.97; H124 0.93 2.11 19.54"}, "notes_on_the_results": {"doubts": ["At the path's end both halves lie nearest to Al119, for the atoms' sizes. So one hasn't wholly moved to its own site, and the way on to there wasn't calculated.", "By the path's end, Al119–P121 formed too. The equation doesn't show that, and the energies include it.", "Another proposed path, which might be lower, came to nothing in DFT. A fragment took another site first."]}, "run_times": ["relaxations with the learned potential PET-MAD and D3(BJ) (120 atoms): 44 s on 8 vCPUs (AMD EPYC).", "search for the step's paths with the learned potential PET-MAD and D3(BJ) (124 atoms): 2,825 s on 16 vCPUs (AMD EPYC).", "r²SCAN+rVV10 relaxation in VASP, with the learned potential PET-MAD choosing the steps, 7 runs (120 to 124 atoms): 629 to 1,739 s each on 32 vCPUs (AMD EPYC, Intel Xeon).", "r²SCAN+rVV10 single point in VASP, after a rough start in RPBE, 10 runs (120 to 124 atoms): 361 to 756 s each on 32 vCPUs (AMD EPYC, Intel Xeon).", "r²SCAN+rVV10 relaxation of a molecule in VASP, with the learned potential PET-MAD choosing the steps (4 atoms): 144 s on 8 vCPUs (AMD EPYC).", "r²SCAN+rVV10 single point of a molecule in VASP, after a rough start in RPBE (4 atoms): 100 s on 8 vCPUs (AMD EPYC).", "r²SCAN+rVV10 search for saddles and their ends in VASP, with the learned potential PET-MAD choosing the steps (124 atoms): 66,527 s on 32 vCPUs (Intel Xeon).", "rev-vdW-DF2 single point of a molecule in VASP, after a rough start in RPBE (4 atoms): 47 s on 8 vCPUs (AMD EPYC).", "RPBE single point of a molecule in VASP, after a rough start in RPBE (4 atoms): 17 s on 8 vCPUs (AMD EPYC).", "HSE06-D3(BJ) single point of a molecule in VASP, after a rough start in RPBE (4 atoms): 37 s on 8 vCPUs (AMD EPYC).", "rev-vdW-DF2 single point in VASP, after a rough start in RPBE, 4 runs (120 to 124 atoms): 328 to 456 s each on 16 vCPUs (AMD EPYC, Intel Xeon).", "RPBE single point in VASP, after a rough start in RPBE, 4 runs (120 to 124 atoms): 264 to 386 s each on 16 vCPUs (AMD EPYC).", "HSE06-D3(BJ) single point in VASP, after a rough start in RPBE, 4 runs (120 to 124 atoms): 1,385 to 4,040 s each on 32 vCPUs (AMD EPYC, Intel Xeon).", "r²SCAN+rVV10 force constants by finite differences in VASP, 4 runs (120 to 124 atoms): 6,438 to 8,760 s each on 32 vCPUs (AMD EPYC, Intel Xeon).", "r²SCAN+rVV10 force constants by finite differences in VASP (4 atoms): 666 s on 8 vCPUs (AMD EPYC).", "search for the lowest product with the learned potential PET-MAD and D3(BJ) (124 atoms): 355 s on 16 vCPUs (AMD EPYC)."]}